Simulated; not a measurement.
{"formula": "La2CoPN", "space_group": "P2_1/m", "property": "Bader charges", "method": {"name": "r²SCAN, with Bader's analysis of the density", "program": "our DFT code", "known_error": "In our tests on over 100 crystals, our DFT code's and VASP's mean charges of an element differed by 0.01 e in the median, and by about 0.3 e at most, in perchlorates, where our DFT code's match a calculation with all the electrons."}, "notes": ["A Bader charge is not an oxidation state: in a salt it's usually smaller, and in an alloy it also counts how the atoms share the space.", "Our own script averages the atoms' charges, and gives any maximum of the density on a bond between two like atoms of a non-metal or metalloid to those atoms.", "Electrons between the atoms, as in an electride, count as an atom's unless the density has a maximum there.", "The remaining notes are on the crystal's structure and ground state.", "r²SCAN can give a metal moments that are too large, or that the real one lacks, and can choose the wrong order.", "r²SCAN puts the magnetic metals Cr, Fe and Co too low in energy beside many of their compounds, so this crystal's energy above the hull may be too high."], "structure": {"cell": {"a": 6.329, "b": 3.947, "c": 8.3, "beta": 108.77}, "sites": [["La", "2e", 0.2133, 0.25, 0.3911], ["La", "2e", 0.2239, 0.25, 0.9637], ["Co", "2e", 0.5173, 0.25, 0.7447], ["P", "2e", 0.674, 0.25, 0.3004], ["N", "2e", 0.8287, 0.25, 0.8295]], "relaxed_in": "r²SCAN", "starting_structure": "a calculated one from the Alexandria database"}, "values": {"mean_charges_e": {"La": 1.58, "Co": -0.03, "P": -1.46, "N": -1.67}, "mean_basin_volumes_Å3": {"La": 21.6, "Co": 14.1, "P": 26.2, "N": 14.6}}, "ground_state": {"method": "r²SCAN", "program": "our DFT code", "energy_above_hull_meV_per_atom": 140, "magnetic_order": "antiferromagnetic"}, "run_times": {"this_property": ["Our DFT code, r²SCAN single point with Bader charges (20 atoms, 240 k-points, spin-polarised): 81 s on 16 vCPUs (AMD EPYC)."]}}